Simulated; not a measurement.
{"formula": "Sn2Sb2Te5", "space_group": "P-3m1", "property": "band gap under pressure", "method": {"name": "r²SCAN+rVV10, from cells of slightly less and more volume with the shape and atoms relaxed, at 0 K", "program": "dft", "known_error": "In our tests of r²SCAN on nine mostly stiff crystals without moments, the gap's dE/d ln V was on average 1.0 eV from the measured one and its dE/dP 7 meV per GPa, though a soft crystal's error per GPa can be many times that."}, "notes": ["Its molecules, chains or layers are only weakly bound to one another, so the modulus, and any slope per GPa, is rough.", "The remaining notes are on the crystal's structure and ground state.", "Without spin–orbit coupling, a narrow gap in r²SCAN+rVV10 of a compound of Sb, Te, Hg or Tl can be too wide as well as too narrow.", "With spin–orbit coupling a gap in r²SCAN+rVV10 is usually too narrow, so it needn't be nearer the real one than the gap without."], "caution": "Some of these results are doubtful; see the notes after them.", "structure": {"cell": {"a": 4.369, "c": 17.587}, "sites": [["Sn", "2d", "1/3", "2/3", 0.1076], ["Sb", "2c", 0, 0, 0.3246], ["Te", "1a", 0, 0, 0], ["Te", "2d", "1/3", "2/3", 0.4179], ["Te", "2d", "1/3", "2/3", 0.7872]], "relaxed_in": "r²SCAN+rVV10", "starting_structure": "a calculated one, made by putting other elements into a structure from the Materials Project or the Crystallography Open Database and relaxing it with the learned potential PET-OMat"}, "values": {"gap_slope_with_pressure_meV_per_GPa": -146, "gap_slope_with_log_volume_eV": 4.99, "least_direct_gap_slope_with_log_volume_eV": 4.49, "hydrostatic_bulk_modulus_GPa": 34.2}, "ground_state": {"method": "r²SCAN+rVV10", "program": "dft", "energy_above_hull_meV_per_atom": 2, "band_gap_eV": 0.31, "band_gap_with_spin_orbit_eV": 0.0, "magnetic_order": "none"}, "notes_on_the_results": {"notes": ["With 1% less and more volume (steps of 0.01 in ln V), and the shape and atoms relaxed, the pressure changes by +0.36 and −0.33 GPa, which is a bulk modulus of 34.2 GPa. Each 1% of volume changes a by 0.21% and c by 0.59%.", "The r²SCAN+rVV10 gap changes by −50 meV when squeezed and by +50 meV when stretched, so dE/d ln V is 4.99 eV and dE/dP is −145.7 meV per GPa.", "The least direct gap changes by −45 meV when squeezed and by +45 meV when stretched, so its dE/d ln V is 4.49 eV and its dE/dP is −131.0 meV per GPa.", "Spin–orbit coupling closes the gap in r²SCAN+rVV10, so these values, which leave it out, may be far off."]}, "run_times": {"this_property": ["r²SCAN+rVV10 relaxation in a fixed cell, 5 runs (9 atoms, 225 k-points): from 8 s (1 step) to 18 s (3 steps) on 16 vCPUs (AMD EPYC), summing to 66 s.", "r²SCAN+rVV10 single point with band energies, 3 runs (9 atoms, 98 k-points, bands at 28 k-points): 15 to 16 s each on 4 vCPUs (AMD EPYC), summing to 46 s.", "Together these used 21 vCPU-minutes."]}}